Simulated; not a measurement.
{"material": "amorphous Zn₀.₇Ti₀.₃O₁.₃ on GaN", "family": "amorphous insulators on GaN and silicon carbide", "design": {"channel": "GaN", "host": "Zn", "guest": "Ti", "share": 0.3, "nitrogen": 0}, "what": "one periodic stack of amorphous Zn₀.₇Ti₀.₃O₁.₃ and GaN(0001), with two interfaces", "formula": "Ga120Ti17Zn40H18N120O83", "method": "Quenched from the melt with the learned potential PET-MAD, and partly relaxed in r²SCAN with the channel's inner planes held. The barriers use this stack's line-up, HSE06 edges for the channel, and dielectric-dependent PBE0 edges for the vibrating glass. The channel is two mirrored halves, whose backs are capped with hydrogen and face each other across a gap.", "check_against_measurements": {"summary": "Barriers for holes were compared with 18 photoemission values from three groups, mostly of simple oxides on GaN. A change of insulator within one group's values was 0.63 eV off, against 1.03 eV for predicting no change, but among the metal oxides alone it was hardly better than predicting no change. Barriers for electrons failed the same check (1.6 eV off, no better than no change), and oxynitrides, the interface's own dipole and the other properties are unchecked.", "properties": {"barrier for holes": {"bar": "missed, with an error in a change of 0.63 eV, where 0.5 was allowed and predicting no change gives 1.03", "least_change_taken_as_resolved": "0.65 eV"}}, "failed": {"barrier for electrons": "an error in a change of 1.63 eV, against a bar of 0.50 and 1.60 for predicting no change"}}, "known_limit": "Against 12 measured cases on GaN and SiC, ten of this method's conduction edges were within about 0.8 eV, as often high as low. MgO's was about 3 eV too low, and that of an oxide of Al and Ti 1.5 eV too high. So a change in the barrier for electrons between insulators was no better than predicting none.", "caveats": ["By our own rule, a cell is partly crystallised if its cations' strongest Bragg peak is over half a perfect crystal's. Glassy ones have 0.15 to 0.4 of it, and some lie between.", "The hybrid's gaps of these glasses can miss those of real films by about 2 eV either way. Silica's is 9.9 eV against a measured 8.9 (Afanas'ev and Stesmans, 2000), and MgO's barriers on GaN are 2.3 eV for holes and 0.1 for electrons, against a measured 1.2 and 2.8 (Supardan and colleagues, 2019)."], "against_photoemission": "This very pair wasn't compared. In the check's ZnO on GaN, the barrier for holes is 0.71 eV below one group's measured value. This design may miss by another amount.", "quench_ps": 14.7, "partly_crystallised": false, "strongest_bragg_peak_of_the_cations": 0.295, "barriers_ev": {"electrons": 0.574, "holes": 0.701}, "r2scan_gap_at_one_k_point_ev": 2.231, "largest_force_left_ev_angstrom": 0.141, "structure_from_learned_potential": {"lattice_angstrom": [[9.567, 5.524, 0.0], [-9.567, 5.524, 0.0], [0.0, 0.0, 46.737]], "sites_fractional": [["Ga", 0.0019, 0.5046, 0.6002], ["Ga", 0.1668, 0.84, 0.601], ["Ga", 0.0028, 0.0058, 0.6002], ["Ga", 0.1672, 0.3366, 0.6001], ["Ga", 0.3324, 0.6716, 0.5996], ["Ga", 0.3339, 0.1695, 0.5999], ["Ga", 0.5005, 0.5079, 0.5993], ["Ga", 0.6688, 0.8358, 0.5991], ["Ga", 0.5006, 0.0028, 0.6004], ["Ga", 0.665, 0.3376, 0.6011], ["Ga", 0.8349, 0.6698, 0.6], ["Ga", 0.8352, 0.1699, 0.5997], ["N", 0.1673, 0.6741, 0.5865], ["N", 0.3346, 0.003, 0.5868], ["N", 0.1684, 0.1707, 0.5864], ["N", 0.3323, 0.5045, 0.5865], ["N", 0.5015, 0.837, 0.5866], ["N", 0.4991, 0.3387, 0.5868], ["N", 0.669, 0.6696, 0.5859], ["N", 0.8353, 0.0034, 0.5865], ["N", 0.6672, 0.1703, 0.5872], ["N", 0.833, 0.5023, 0.5872], ["N", 0.0005, 0.8375, 0.587], ["N", 0.0009, 0.3364, 0.5864], ["Ga", 0.1667, 0.6678, 0.5448], ["Ga", 0.3334, 0.0, 0.5449], ["Ga", 0.1669, 0.1672, 0.5447], ["Ga", 0.333, 0.5004, 0.5446], ["Ga", 0.5001, 0.8339, 0.5447], ["Ga", 0.5001, 0.3339, 0.5449], ["Ga", 0.6671, 0.6669, 0.5444], ["Ga", 0.8339, 0.0006, 0.5447], ["Ga", 0.6667, 0.1672, 0.5451], ["Ga", 0.8332, 0.5, 0.5451], ["Ga", 0.0003, 0.8339, 0.5449], ["Ga", 0.0002, 0.3338, 0.5447], ["N", 0.0, 0.5, 0.5311], ["N", 0.1667, 0.8333, 0.5311], ["N", 0.0, 0.0, 0.5311], ["N", 0.1667, 0.3333, 0.5311], ["N", 0.3333, 0.6667, 0.5311], ["N", 0.3333, 0.1667, 0.5311], ["N", 0.5, 0.5, 0.5311], ["N", 0.6667, 0.8333, 0.5311], ["N", 0.5, 0.0, 0.5311], ["N", 0.6667, 0.3333, 0.5311], ["N", 0.8333, 0.6667, 0.5311], ["N", 0.8333, 0.1667, 0.5311], ["Ga", 0.0, 0.5, 0.4892], ["Ga", 0.1667, 0.8333, 0.4892], ["Ga", 0.0, 0.0, 0.4892], ["Ga", 0.1667, 0.3333, 0.4892], ["Ga", 0.3333, 0.6667, 0.4892], ["Ga", 0.3333, 0.1667, 0.4892], ["Ga", 0.5, 0.5, 0.4892], ["Ga", 0.6667, 0.8333, 0.4892], ["Ga", 0.5, 0.0, 0.4892], ["Ga", 0.6667, 0.3333, 0.4892], ["Ga", 0.8333, 0.6667, 0.4892], ["Ga", 0.8333, 0.1667, 0.4892], ["N", 0.1667, 0.6667, 0.4755], ["N", 0.3333, 1.0, 0.4755], ["N", 0.1667, 0.1667, 0.4755], ["N", 0.3333, 0.5, 0.4755], ["N", 0.5, 0.8333, 0.4755], ["N", 0.5, 0.3333, 0.4755], ["N", 0.6667, 0.6667, 0.4755], ["N", 0.8333, 1.0, 0.4755], ["N", 0.6667, 0.1667, 0.4755], ["N", 0.8333, 0.5, 0.4755], ["N", 0.0, 0.8333, 0.4755], ["N", 1.0, 0.3333, 0.4755], ["Ga", 0.1667, 0.6667, 0.4336], ["Ga", 0.3333, 1.0, 0.4336], ["Ga", 0.1667, 0.1667, 0.4336], ["Ga", 0.3333, 0.5, 0.4336], ["Ga", 0.5, 0.8333, 0.4336], ["Ga", 0.5, 0.3333, 0.4336], ["Ga", 0.6667, 0.6667, 0.4336], ["Ga", 0.8333, 1.0, 0.4336], ["Ga", 0.6667, 0.1667, 0.4336], ["Ga", 0.8333, 0.5, 0.4336], ["Ga", 0.0, 0.8333, 0.4336], ["Ga", 1.0, 0.3333, 0.4336], ["N", 0.0, 0.5, 0.4199], ["N", 0.1667, 0.8333, 0.4199], ["N", 0.0, 0.0, 0.4199], ["N", 0.1667, 0.3333, 0.4199], ["N", 0.3333, 0.6667, 0.4199], ["N", 0.3333, 0.1667, 0.4199], ["N", 0.5, 0.5, 0.4199], ["N", 0.6667, 0.8333, 0.4199], ["N", 0.5, 0.0, 0.4199], ["N", 0.6667, 0.3333, 0.4199], ["N", 0.8333, 0.6667, 0.4199], ["N", 0.8333, 0.1667, 0.4199], ["Ga", 0.0, 0.5, 0.378], ["Ga", 0.1667, 0.8333, 0.378], ["Ga", 0.0, 0.0, 0.378], ["Ga", 0.1667, 0.3333, 0.378], ["Ga", 0.3333, 0.6667, 0.378], ["Ga", 0.3333, 0.1667, 0.378], ["Ga", 0.5, 0.5, 0.378], ["Ga", 0.6667, 0.8333, 0.378], ["Ga", 0.5, 0.0, 0.378], ["Ga", 0.6667, 0.3333, 0.378], ["Ga", 0.8333, 0.6667, 0.378], ["Ga", 0.8333, 0.1667, 0.378], ["N", 0.1667, 0.6667, 0.3644], ["N", 0.3333, 1.0, 0.3644], ["N", 0.1667, 0.1667, 0.3644], ["N", 0.3333, 0.5, 0.3644], ["N", 0.5, 0.8333, 0.3644], ["N", 0.5, 0.3333, 0.3644], ["N", 0.6667, 0.6667, 0.3644], ["N", 0.8333, 1.0, 0.3644], ["N", 0.6667, 0.1667, 0.3644], ["N", 0.8333, 0.5, 0.3644], ["N", 0.0, 0.8333, 0.3644], ["N", 1.0, 0.3333, 0.3644], ["H", 0.3333, 1.0, 0.3425], ["H", 0.1667, 0.1667, 0.3425], ["H", 0.3333, 0.5, 0.3425], ["H", 0.5, 0.8333, 0.3425], ["H", 0.6667, 0.6667, 0.3425], ["H", 0.6667, 0.1667, 0.3425], ["H", 0.8333, 0.5, 0.3425], ["H", 0.0, 0.8333, 0.3425], ["H", 1.0, 0.3333, 0.3425], ["Ga", 0.9966, 0.4987, 0.0007], ["Ga", 0.1642, 0.8341, 0.9999], ["Ga", 0.9978, 0.0007, 1.0], ["Ga", 0.1623, 0.3313, 0.0003], ["Ga", 0.3322, 0.6669, 0.0008], ["Ga", 0.3341, 0.1631, 0.9991], ["Ga", 0.4994, 0.5002, 0.0014], ["Ga", 0.6662, 0.8309, 0.0001], ["Ga", 0.4971, 0.9973, 0.998], ["Ga", 0.6635, 0.3305, 0.9986], ["Ga", 0.829, 0.663, 0.0004], ["Ga", 0.8289, 0.1591, 0.9996], ["N", 0.1641, 0.667, 0.0137], ["N", 0.3324, 0.9974, 0.0134], ["N", 0.1675, 0.1661, 0.013], ["N", 0.3294, 0.498, 0.0139], ["N", 0.4996, 0.8337, 0.0134], ["N", 0.4978, 0.3307, 0.0134], ["N", 0.6653, 0.6655, 0.0147], ["N", 0.8319, 0.9973, 0.0143], ["N", 0.6636, 0.1635, 0.0126], ["N", 0.8289, 0.4962, 0.0138], ["N", 0.9973, 0.8327, 0.0134], ["N", 0.9947, 0.3295, 0.0135], ["Ga", 0.1664, 0.667, 0.0555], ["Ga", 0.3337, 0.9998, 0.0552], ["Ga", 0.1672, 0.1666, 0.0551], ["Ga", 0.3328, 0.4997, 0.0556], ["Ga", 0.5004, 0.8341, 0.0552], ["Ga", 0.4999, 0.3327, 0.0552], ["Ga", 0.6669, 0.667, 0.0559], ["Ga", 0.8333, 0.9997, 0.0557], ["Ga", 0.6662, 0.1662, 0.0548], ["Ga", 0.8323, 0.4992, 0.0554], ["Ga", 0.9997, 0.8333, 0.0553], ["Ga", 0.9991, 0.3326, 0.0554], ["N", 0.0, 0.5, 0.0693], ["N", 0.1667, 0.8333, 0.0693], ["N", 0.0, 0.0, 0.0693], ["N", 0.1667, 0.3333, 0.0693], ["N", 0.3333, 0.6667, 0.0693], ["N", 0.3333, 0.1667, 0.0693], ["N", 0.5, 0.5, 0.0693], ["N", 0.6667, 0.8333, 0.0693], ["N", 0.5, 0.0, 0.0693], ["N", 0.6667, 0.3333, 0.0693], ["N", 0.8333, 0.6667, 0.0693], ["N", 0.8333, 0.1667, 0.0693], ["Ga", 0.0, 0.5, 0.1111], ["Ga", 0.1667, 0.8333, 0.1111], ["Ga", 0.0, 0.0, 0.1111], ["Ga", 0.1667, 0.3333, 0.1111], ["Ga", 0.3333, 0.6667, 0.1111], ["Ga", 0.3333, 0.1667, 0.1111], ["Ga", 0.5, 0.5, 0.1111], ["Ga", 0.6667, 0.8333, 0.1111], ["Ga", 0.5, 0.0, 0.1111], ["Ga", 0.6667, 0.3333, 0.1111], ["Ga", 0.8333, 0.6667, 0.1111], ["Ga", 0.8333, 0.1667, 0.1111], ["N", 0.1667, 0.6667, 0.1248], ["N", 0.3333, 1.0, 0.1248], ["N", 0.1667, 0.1667, 0.1248], ["N", 0.3333, 0.5, 0.1248], ["N", 0.5, 0.8333, 0.1248], ["N", 0.5, 0.3333, 0.1248], ["N", 0.6667, 0.6667, 0.1248], ["N", 0.8333, 1.0, 0.1248], ["N", 0.6667, 0.1667, 0.1248], ["N", 0.8333, 0.5, 0.1248], ["N", 0.0, 0.8333, 0.1248], ["N", 1.0, 0.3333, 0.1248], ["Ga", 0.1667, 0.6667, 0.1667], ["Ga", 0.3333, 1.0, 0.1667], ["Ga", 0.1667, 0.1667, 0.1667], ["Ga", 0.3333, 0.5, 0.1667], ["Ga", 0.5, 0.8333, 0.1667], ["Ga", 0.5, 0.3333, 0.1667], ["Ga", 0.6667, 0.6667, 0.1667], ["Ga", 0.8333, 1.0, 0.1667], ["Ga", 0.6667, 0.1667, 0.1667], ["Ga", 0.8333, 0.5, 0.1667], ["Ga", 0.0, 0.8333, 0.1667], ["Ga", 1.0, 0.3333, 0.1667], ["N", 0.0, 0.5, 0.1804], ["N", 0.1667, 0.8333, 0.1804], ["N", 0.0, 0.0, 0.1804], ["N", 0.1667, 0.3333, 0.1804], ["N", 0.3333, 0.6667, 0.1804], ["N", 0.3333, 0.1667, 0.1804], ["N", 0.5, 0.5, 0.1804], ["N", 0.6667, 0.8333, 0.1804], ["N", 0.5, 0.0, 0.1804], ["N", 0.6667, 0.3333, 0.1804], ["N", 0.8333, 0.6667, 0.1804], ["N", 0.8333, 0.1667, 0.1804], ["Ga", 0.0, 0.5, 0.2223], ["Ga", 0.1667, 0.8333, 0.2223], ["Ga", 0.0, 0.0, 0.2223], ["Ga", 0.1667, 0.3333, 0.2223], ["Ga", 0.3333, 0.6667, 0.2223], ["Ga", 0.3333, 0.1667, 0.2223], ["Ga", 0.5, 0.5, 0.2223], ["Ga", 0.6667, 0.8333, 0.2223], ["Ga", 0.5, 0.0, 0.2223], ["Ga", 0.6667, 0.3333, 0.2223], ["Ga", 0.8333, 0.6667, 0.2223], ["Ga", 0.8333, 0.1667, 0.2223], ["N", 0.1667, 0.6667, 0.236], ["N", 0.3333, 1.0, 0.236], ["N", 0.1667, 0.1667, 0.236], ["N", 0.3333, 0.5, 0.236], ["N", 0.5, 0.8333, 0.236], ["N", 0.5, 0.3333, 0.236], ["N", 0.6667, 0.6667, 0.236], ["N", 0.8333, 1.0, 0.236], ["N", 0.6667, 0.1667, 0.236], ["N", 0.8333, 0.5, 0.236], ["N", 0.0, 0.8333, 0.236], ["N", 1.0, 0.3333, 0.236], ["H", 0.3333, 1.0, 0.2578], ["H", 0.1667, 0.1667, 0.2578], ["H", 0.3333, 0.5, 0.2578], ["H", 0.5, 0.8333, 0.2578], ["H", 0.6667, 0.6667, 0.2578], ["H", 0.6667, 0.1667, 0.2578], ["H", 0.8333, 0.5, 0.2578], ["H", 0.0, 0.8333, 0.2578], ["H", 1.0, 0.3333, 0.2578], ["O", 0.9917, 0.7405, 0.7334], ["O", 0.4874, 0.9931, 0.9578], ["Ti", 0.4313, 0.083, 0.7466], ["Zn", 0.175, 0.1724, 0.943], ["Zn", 0.6249, 0.3498, 0.779], ["O", 0.4002, 0.2186, 0.8561], ["O", 0.2494, 0.5086, 0.6939], ["O", 0.8108, 0.5224, 0.7706], ["O", 0.6585, 0.5147, 0.9169], ["O", 0.0215, 0.5122, 0.6387], ["Zn", 0.5161, 0.9578, 0.7062], ["O", 0.5062, 0.5283, 0.6395], ["Zn", 0.1911, 0.7713, 0.8199], ["O", 0.1547, 0.2359, 0.866], ["O", 0.7054, 0.055, 0.8024], ["O", 0.5003, 0.9997, 0.641], ["O", 0.7585, 0.3263, 0.8083], ["O", 0.9894, 0.1598, 0.6919], ["O", 0.2877, 0.8083, 0.9162], ["O", 0.2156, 0.1749, 0.8027], ["O", 0.7331, 0.5832, 0.8384], ["Zn", 0.0007, 0.8597, 0.6615], ["O", 0.1301, 0.232, 0.7423], ["O", 0.8242, 0.2728, 0.7474], ["O", 0.1878, 0.9452, 0.8149], ["Zn", 0.5217, 0.394, 0.7128], ["Ti", 0.864, 0.7155, 0.7604], ["O", 0.1515, 0.3296, 0.9601], ["O", 0.0368, 0.5822, 0.8062], ["Zn", 0.3781, 0.4976, 0.8923], ["Zn", 0.2749, 0.183, 0.8882], ["O", 0.0136, 0.0202, 0.6402], ["Zn", 0.8712, 0.5846, 0.8149], ["O", 0.2464, 0.5547, 0.8556], ["O", 0.6843, 0.1118, 0.858], ["Zn", 0.0573, 0.3211, 0.8869], ["Zn", 0.6254, 0.9194, 0.8733], ["O", 0.9447, 0.0265, 0.8233], ["Zn", 0.3414, 0.0129, 0.6602], ["O", 0.336, 0.1501, 0.9591], ["O", 0.8225, 0.0279, 0.7321], ["Zn", 0.2218, 0.345, 0.7099], ["Ti", 0.1595, 0.8678, 0.7175], ["O", 0.3507, 0.3091, 0.6876], ["Ti", 0.4211, 0.6761, 0.8375], ["O", 0.1713, 0.7341, 0.6955], ["O", 0.1973, 0.0142, 0.9121], ["Zn", 0.3235, 0.4989, 0.945], ["Zn", 0.1562, 0.6606, 0.9439], ["O", 0.8243, 0.8269, 0.9199], ["Ti", 0.569, 0.4251, 0.8454], ["O", 0.974, 0.3012, 0.7963], ["O", 0.8254, 0.1384, 0.9598], ["Zn", 0.1019, 0.467, 0.8258], ["O", 0.5078, 0.3484, 0.8105], ["Zn", 0.8227, 0.4904, 0.9375], ["O", 0.451, 0.4978, 0.8541], ["Zn", 0.0081, 0.3484, 0.6568], ["O", 0.3733, 0.0144, 0.7018], ["Zn", 0.9808, 0.739, 0.8818], ["O", 0.4564, 0.112, 0.787], ["Ti", 0.8573, 0.2182, 0.7112], ["O", 0.5175, 0.2811, 0.7423], ["Zn", 0.1792, 0.1813, 0.6604], ["O", 0.1716, 0.3394, 0.6401], ["Zn", 0.3342, 0.5147, 0.6583], ["Zn", 0.6729, 0.1825, 0.6547], ["O", 0.506, 0.657, 0.9166], ["O", 0.6542, 0.3241, 0.9588], ["O", 0.8344, 0.6855, 0.6402], ["O", 0.4337, 0.0314, 0.8393], ["Ti", 0.6596, 0.6581, 0.9343], ["O", 0.6409, 0.3244, 0.6403], ["Zn", 0.6623, 0.1593, 0.9371], ["Ti", 0.3528, 0.1262, 0.8171], ["O", 0.8292, 0.3102, 0.9175], ["O", 0.4207, 0.7847, 0.8702], ["O", 0.141, 0.7298, 0.8608], ["Zn", 0.1574, 0.3129, 0.78], ["Zn", 0.7882, 0.7892, 0.8359], ["O", 0.6321, 0.5456, 0.6886], ["Zn", 0.5081, 0.8324, 0.6558], ["O", 0.6699, 0.8292, 0.9609], ["O", 0.6168, 0.7919, 0.8414], ["Zn", 0.7309, 0.0764, 0.7627], ["O", 0.3291, 0.668, 0.9612], ["Ti", 0.0068, 0.057, 0.7271], ["O", 0.5429, 0.8104, 0.695], ["Ti", 0.2381, 0.6802, 0.8839], ["Zn", 0.9978, 0.0463, 0.8676], ["Zn", 0.1627, 0.6794, 0.656], ["O", 0.3376, 0.3307, 0.9169], ["O", 0.9995, 0.0112, 0.9599], ["O", 0.6929, 0.1312, 0.6926], ["O", 0.7178, 0.7147, 0.7463], ["Zn", 0.9777, 0.3264, 0.9432], ["O", 0.9965, 0.5014, 0.9611], ["Zn", 0.5013, 0.8222, 0.9397], ["Ti", 0.8141, 0.218, 0.8241], ["O", 0.8377, 0.1706, 0.6399], ["Ti", 0.5418, 0.1493, 0.8689], ["O", 0.9948, 0.9647, 0.7609], ["O", 0.3343, 0.6805, 0.6396], ["O", 0.6708, 0.8305, 0.6388], ["Ti", 0.9369, 0.4306, 0.7734], ["O", 0.6615, 0.3428, 0.8667], ["O", 0.9482, 0.3438, 0.8548], ["O", 0.1576, 0.8405, 0.9594], ["Ti", 0.6932, 0.6799, 0.6619], ["O", 0.906, 0.7772, 0.7999], ["O", 0.8248, 0.6597, 0.961], ["Zn", 0.4913, 0.35, 0.6557], ["O", 0.6655, 0.9653, 0.9135], ["O", 0.0922, 0.9784, 0.7002], ["O", 0.9632, 0.5947, 0.9048], ["Ti", 0.3216, 0.9845, 0.9317], ["Ti", 0.0438, 0.9821, 0.8009], ["O", 0.5015, 0.5102, 0.9622], ["O", 0.2491, 0.9499, 0.7508], ["O", 0.332, 0.1655, 0.6398], ["Zn", 0.2686, 0.3372, 0.8339], ["Zn", 0.8495, 0.0144, 0.6604], ["O", 0.2621, 0.46, 0.8062], ["O", 0.371, 0.7702, 0.8121], ["Zn", 0.9825, 0.8345, 0.9448], ["O", 0.1896, 0.5029, 0.908], ["O", 0.9523, 0.3847, 0.6944], ["O", 0.0785, 0.5092, 0.7512], ["Zn", 0.6901, 0.8177, 0.7176], ["O", 0.9613, 0.1217, 0.9071], ["O", 0.5416, 0.0054, 0.7469], ["Zn", 0.5009, 0.3467, 0.9404], ["Zn", 0.1195, 0.5532, 0.7119], ["O", 0.9375, 0.857, 0.8637], ["O", 0.8141, 0.839, 0.6831], ["Zn", 0.8548, 0.4138, 0.8825], ["Ti", 0.827, 0.9935, 0.932], ["O", 0.4801, 0.1017, 0.9063], ["Zn", 0.5101, 0.9656, 0.809], ["O", 0.1648, 0.8524, 0.6417]]}, "structure_after_r2scan": {"lattice_angstrom": [[9.567, 5.524, 0.0], [-9.567, 5.524, 0.0], [0.0, 0.0, 46.737]], "sites_fractional": [["Ga", 0.0034, 0.5017, 0.6004], ["Ga", 0.1688, 0.8373, 0.6011], ["Ga", 0.0043, 0.0026, 0.6], ["Ga", 0.1694, 0.3336, 0.6006], ["Ga", 0.3346, 0.6685, 0.5997], ["Ga", 0.3348, 0.1665, 0.6002], ["Ga", 0.5027, 0.5055, 0.5995], ["Ga", 0.6714, 0.8334, 0.5993], ["Ga", 0.5026, 0.9999, 0.6007], ["Ga", 0.6664, 0.3342, 0.6012], ["Ga", 0.8365, 0.667, 0.5998], ["Ga", 0.837, 0.1673, 0.5996], ["N", 0.1692, 0.6713, 0.5867], ["N", 0.3366, 0.0008, 0.5869], ["N", 0.17, 0.1685, 0.5863], ["N", 0.3343, 0.5017, 0.5866], ["N", 0.5036, 0.8344, 0.5867], ["N", 0.5007, 0.3361, 0.587], ["N", 0.6706, 0.6674, 0.5858], ["N", 0.8369, 0.0009, 0.5863], ["N", 0.6686, 0.1676, 0.5871], ["N", 0.8345, 0.4993, 0.5871], ["N", 0.0025, 0.8347, 0.5867], ["N", 0.0034, 0.3343, 0.5865], ["Ga", 0.1669, 0.6676, 0.545], ["Ga", 0.3337, 0.9998, 0.545], ["Ga", 0.1672, 0.1672, 0.5448], ["Ga", 0.3332, 0.5, 0.5448], ["Ga", 0.5005, 0.8337, 0.5449], ["Ga", 0.5001, 0.3337, 0.5451], ["Ga", 0.6673, 0.6667, 0.5444], ["Ga", 0.834, 0.0003, 0.5447], ["Ga", 0.6668, 0.1669, 0.5451], ["Ga", 0.8333, 0.4996, 0.5452], ["Ga", 0.0006, 0.8336, 0.5449], ["Ga", 0.0007, 0.3336, 0.5449], ["N", 0.0, 0.5, 0.5311], ["N", 0.1667, 0.8333, 0.5311], ["N", 0.0, 0.0, 0.5311], ["N", 0.1667, 0.3333, 0.5311], ["N", 0.3333, 0.6667, 0.5311], ["N", 0.3333, 0.1667, 0.5311], ["N", 0.5, 0.5, 0.5311], ["N", 0.6667, 0.8333, 0.5311], ["N", 0.5, 0.0, 0.5311], ["N", 0.6667, 0.3333, 0.5311], ["N", 0.8333, 0.6667, 0.5311], ["N", 0.8333, 0.1667, 0.5311], ["Ga", 0.0, 0.5, 0.4892], ["Ga", 0.1667, 0.8333, 0.4892], ["Ga", 0.0, 0.0, 0.4892], ["Ga", 0.1667, 0.3333, 0.4892], ["Ga", 0.3333, 0.6667, 0.4892], ["Ga", 0.3333, 0.1667, 0.4892], ["Ga", 0.5, 0.5, 0.4892], ["Ga", 0.6667, 0.8333, 0.4892], ["Ga", 0.5, 0.0, 0.4892], ["Ga", 0.6667, 0.3333, 0.4892], ["Ga", 0.8333, 0.6667, 0.4892], ["Ga", 0.8333, 0.1667, 0.4892], ["N", 0.1667, 0.6667, 0.4755], ["N", 0.3333, 1.0, 0.4755], ["N", 0.1667, 0.1667, 0.4755], ["N", 0.3333, 0.5, 0.4755], ["N", 0.5, 0.8333, 0.4755], ["N", 0.5, 0.3333, 0.4755], ["N", 0.6667, 0.6667, 0.4755], ["N", 0.8333, 1.0, 0.4755], ["N", 0.6667, 0.1667, 0.4755], ["N", 0.8333, 0.5, 0.4755], ["N", 0.0, 0.8333, 0.4755], ["N", 1.0, 0.3333, 0.4755], ["Ga", 0.1667, 0.6667, 0.4336], ["Ga", 0.3333, 1.0, 0.4336], ["Ga", 0.1667, 0.1667, 0.4336], ["Ga", 0.3333, 0.5, 0.4336], ["Ga", 0.5, 0.8333, 0.4336], ["Ga", 0.5, 0.3333, 0.4336], ["Ga", 0.6667, 0.6667, 0.4336], ["Ga", 0.8333, 1.0, 0.4336], ["Ga", 0.6667, 0.1667, 0.4336], ["Ga", 0.8333, 0.5, 0.4336], ["Ga", 0.0, 0.8333, 0.4336], ["Ga", 1.0, 0.3333, 0.4336], ["N", 0.0, 0.5, 0.4199], ["N", 0.1667, 0.8333, 0.4199], ["N", 0.0, 0.0, 0.4199], ["N", 0.1667, 0.3333, 0.4199], ["N", 0.3333, 0.6667, 0.4199], ["N", 0.3333, 0.1667, 0.4199], ["N", 0.5, 0.5, 0.4199], ["N", 0.6667, 0.8333, 0.4199], ["N", 0.5, 0.0, 0.4199], ["N", 0.6667, 0.3333, 0.4199], ["N", 0.8333, 0.6667, 0.4199], ["N", 0.8333, 0.1667, 0.4199], ["Ga", 0.0, 0.5, 0.378], ["Ga", 0.1667, 0.8333, 0.378], ["Ga", 0.0, 0.0, 0.378], ["Ga", 0.1667, 0.3333, 0.378], ["Ga", 0.3333, 0.6667, 0.378], ["Ga", 0.3333, 0.1667, 0.378], ["Ga", 0.5, 0.5, 0.378], ["Ga", 0.6667, 0.8333, 0.378], ["Ga", 0.5, 0.0, 0.378], ["Ga", 0.6667, 0.3333, 0.378], ["Ga", 0.8333, 0.6667, 0.378], ["Ga", 0.8333, 0.1667, 0.378], ["N", 0.1667, 0.6667, 0.3644], ["N", 0.3333, 1.0, 0.3644], ["N", 0.1667, 0.1667, 0.3644], ["N", 0.3333, 0.5, 0.3644], ["N", 0.5, 0.8333, 0.3644], ["N", 0.5, 0.3333, 0.3644], ["N", 0.6667, 0.6667, 0.3644], ["N", 0.8333, 1.0, 0.3644], ["N", 0.6667, 0.1667, 0.3644], ["N", 0.8333, 0.5, 0.3644], ["N", 0.0, 0.8333, 0.3644], ["N", 1.0, 0.3333, 0.3644], ["H", 0.3333, 1.0, 0.3425], ["H", 0.1667, 0.1667, 0.3425], ["H", 0.3333, 0.5, 0.3425], ["H", 0.5, 0.8333, 0.3425], ["H", 0.6667, 0.6667, 0.3425], ["H", 0.6667, 0.1667, 0.3425], ["H", 0.8333, 0.5, 0.3425], ["H", 0.0, 0.8333, 0.3425], ["H", 1.0, 0.3333, 0.3425], ["Ga", 0.9969, 0.4987, 0.0005], ["Ga", 0.1644, 0.8339, 0.9995], ["Ga", 0.9973, 0.9996, 0.0014], ["Ga", 0.1638, 0.3328, 0.9993], ["Ga", 0.3321, 0.6664, 0.9999], ["Ga", 0.3322, 0.1634, 0.9992], ["Ga", 0.4991, 0.5015, 0.0014], ["Ga", 0.6665, 0.8323, 0.0014], ["Ga", 0.4965, 0.9985, 0.998], ["Ga", 0.6633, 0.3313, 0.9989], ["Ga", 0.8286, 0.6624, 0.001], ["Ga", 0.8302, 0.1614, 0.0005], ["N", 0.1649, 0.6673, 0.0133], ["N", 0.3318, 0.9979, 0.0133], ["N", 0.1672, 0.1674, 0.0132], ["N", 0.3296, 0.4988, 0.0137], ["N", 0.4986, 0.8341, 0.0132], ["N", 0.4972, 0.3313, 0.0134], ["N", 0.6656, 0.6662, 0.015], ["N", 0.8318, 0.9984, 0.0151], ["N", 0.6632, 0.1642, 0.0127], ["N", 0.8293, 0.4961, 0.0139], ["N", 0.9976, 0.8313, 0.0137], ["N", 0.997, 0.331, 0.0135], ["Ga", 0.1666, 0.6671, 0.0552], ["Ga", 0.3335, 0.9998, 0.0551], ["Ga", 0.1674, 0.1674, 0.0552], ["Ga", 0.3325, 0.4998, 0.0554], ["Ga", 0.4997, 0.834, 0.0551], ["Ga", 0.4998, 0.3328, 0.0552], ["Ga", 0.6668, 0.6668, 0.0561], ["Ga", 0.8331, 0.9999, 0.0561], ["Ga", 0.6658, 0.1662, 0.0549], ["Ga", 0.8324, 0.4991, 0.0555], ["Ga", 0.9999, 0.8329, 0.0555], ["Ga", 0.9998, 0.333, 0.0553], ["N", 0.0, 0.5, 0.0693], ["N", 0.1667, 0.8333, 0.0693], ["N", 0.0, 0.0, 0.0693], ["N", 0.1667, 0.3333, 0.0693], ["N", 0.3333, 0.6667, 0.0693], ["N", 0.3333, 0.1667, 0.0693], ["N", 0.5, 0.5, 0.0693], ["N", 0.6667, 0.8333, 0.0693], ["N", 0.5, 0.0, 0.0693], ["N", 0.6667, 0.3333, 0.0693], ["N", 0.8333, 0.6667, 0.0693], ["N", 0.8333, 0.1667, 0.0693], ["Ga", 0.0, 0.5, 0.1111], ["Ga", 0.1667, 0.8333, 0.1111], ["Ga", 0.0, 0.0, 0.1111], ["Ga", 0.1667, 0.3333, 0.1111], ["Ga", 0.3333, 0.6667, 0.1111], ["Ga", 0.3333, 0.1667, 0.1111], ["Ga", 0.5, 0.5, 0.1111], ["Ga", 0.6667, 0.8333, 0.1111], ["Ga", 0.5, 0.0, 0.1111], ["Ga", 0.6667, 0.3333, 0.1111], ["Ga", 0.8333, 0.6667, 0.1111], ["Ga", 0.8333, 0.1667, 0.1111], ["N", 0.1667, 0.6667, 0.1248], ["N", 0.3333, 1.0, 0.1248], ["N", 0.1667, 0.1667, 0.1248], ["N", 0.3333, 0.5, 0.1248], ["N", 0.5, 0.8333, 0.1248], ["N", 0.5, 0.3333, 0.1248], ["N", 0.6667, 0.6667, 0.1248], ["N", 0.8333, 1.0, 0.1248], ["N", 0.6667, 0.1667, 0.1248], ["N", 0.8333, 0.5, 0.1248], ["N", 0.0, 0.8333, 0.1248], ["N", 1.0, 0.3333, 0.1248], ["Ga", 0.1667, 0.6667, 0.1667], ["Ga", 0.3333, 1.0, 0.1667], ["Ga", 0.1667, 0.1667, 0.1667], ["Ga", 0.3333, 0.5, 0.1667], ["Ga", 0.5, 0.8333, 0.1667], ["Ga", 0.5, 0.3333, 0.1667], ["Ga", 0.6667, 0.6667, 0.1667], ["Ga", 0.8333, 1.0, 0.1667], ["Ga", 0.6667, 0.1667, 0.1667], ["Ga", 0.8333, 0.5, 0.1667], ["Ga", 0.0, 0.8333, 0.1667], ["Ga", 1.0, 0.3333, 0.1667], ["N", 0.0, 0.5, 0.1804], ["N", 0.1667, 0.8333, 0.1804], ["N", 0.0, 0.0, 0.1804], ["N", 0.1667, 0.3333, 0.1804], ["N", 0.3333, 0.6667, 0.1804], ["N", 0.3333, 0.1667, 0.1804], ["N", 0.5, 0.5, 0.1804], ["N", 0.6667, 0.8333, 0.1804], ["N", 0.5, 0.0, 0.1804], ["N", 0.6667, 0.3333, 0.1804], ["N", 0.8333, 0.6667, 0.1804], ["N", 0.8333, 0.1667, 0.1804], ["Ga", 0.0, 0.5, 0.2223], ["Ga", 0.1667, 0.8333, 0.2223], ["Ga", 0.0, 0.0, 0.2223], ["Ga", 0.1667, 0.3333, 0.2223], ["Ga", 0.3333, 0.6667, 0.2223], ["Ga", 0.3333, 0.1667, 0.2223], ["Ga", 0.5, 0.5, 0.2223], ["Ga", 0.6667, 0.8333, 0.2223], ["Ga", 0.5, 0.0, 0.2223], ["Ga", 0.6667, 0.3333, 0.2223], ["Ga", 0.8333, 0.6667, 0.2223], ["Ga", 0.8333, 0.1667, 0.2223], ["N", 0.1667, 0.6667, 0.236], ["N", 0.3333, 1.0, 0.236], ["N", 0.1667, 0.1667, 0.236], ["N", 0.3333, 0.5, 0.236], ["N", 0.5, 0.8333, 0.236], ["N", 0.5, 0.3333, 0.236], ["N", 0.6667, 0.6667, 0.236], ["N", 0.8333, 1.0, 0.236], ["N", 0.6667, 0.1667, 0.236], ["N", 0.8333, 0.5, 0.236], ["N", 0.0, 0.8333, 0.236], ["N", 1.0, 0.3333, 0.236], ["H", 0.3333, 1.0, 0.2578], ["H", 0.1667, 0.1667, 0.2578], ["H", 0.3333, 0.5, 0.2578], ["H", 0.5, 0.8333, 0.2578], ["H", 0.6667, 0.6667, 0.2578], ["H", 0.6667, 0.1667, 0.2578], ["H", 0.8333, 0.5, 0.2578], ["H", 0.0, 0.8333, 0.2578], ["H", 1.0, 0.3333, 0.2578], ["O", 1.0, 0.7179, 0.7237], ["O", 0.4847, 0.9955, 0.9575], ["Ti", 0.4428, 0.0659, 0.7465], ["Zn", 0.1608, 0.1641, 0.9422], ["Zn", 0.6466, 0.3452, 0.7759], ["O", 0.3949, 0.2291, 0.8516], ["O", 0.2834, 0.5085, 0.6966], ["O", 0.8343, 0.5045, 0.7652], ["O", 0.657, 0.524, 0.9153], ["O", 0.0247, 0.5053, 0.6389], ["Zn", 0.5308, 0.9518, 0.706], ["O", 0.5116, 0.5241, 0.6396], ["Zn", 0.201, 0.7563, 0.8188], ["O", 0.1533, 0.2287, 0.8677], ["O", 0.7131, 0.0573, 0.8041], ["O", 0.5048, 0.9932, 0.6411], ["O", 0.7759, 0.3354, 0.8084], ["O", 0.9911, 0.1389, 0.6896], ["O", 0.2862, 0.8158, 0.9153], ["O", 0.2196, 0.1481, 0.7971], ["O", 0.7566, 0.5995, 0.8329], ["Zn", 0.0051, 0.8522, 0.6611], ["O", 0.1347, 0.2155, 0.7412], ["O", 0.8419, 0.2587, 0.7476], ["O", 0.2064, 0.9332, 0.815], ["Zn", 0.5379, 0.3784, 0.7122], ["Ti", 0.8869, 0.6969, 0.7537], ["O", 0.1565, 0.3313, 0.959], ["O", 0.0566, 0.5682, 0.8048], ["Zn", 0.4959, 0.5123, 0.8928], ["Zn", 0.2981, 0.1969, 0.8881], ["O", 0.0145, 0.0112, 0.6394], ["Zn", 0.8891, 0.5739, 0.812], ["O", 0.264, 0.5526, 0.8575], ["O", 0.7007, 0.1227, 0.8603], ["Zn", 0.1061, 0.3617, 0.8828], ["Zn", 0.642, 0.932, 0.8757], ["O", 0.931, 0.965, 0.8113], ["Zn", 0.3482, 0.0102, 0.6602], ["O", 0.3306, 0.1514, 0.9591], ["O", 0.8352, 0.018, 0.7323], ["Zn", 0.25, 0.3452, 0.7131], ["Ti", 0.1776, 0.8603, 0.7149], ["O", 0.3614, 0.2945, 0.689], ["Ti", 0.446, 0.6863, 0.8423], ["O", 0.2076, 0.7317, 0.6949], ["O", 0.1978, 0.0261, 0.912], ["Zn", 0.3245, 0.501, 0.9395], ["Zn", 0.1539, 0.6544, 0.9424], ["O", 0.8263, 0.8303, 0.921], ["Ti", 0.5941, 0.4355, 0.8392], ["O", 0.9793, 0.285, 0.7969], ["O", 0.8276, 0.1412, 0.9611], ["Zn", 0.1257, 0.462, 0.825], ["O", 0.5267, 0.3472, 0.806], ["Zn", 0.8222, 0.4859, 0.9374], ["O", 0.4846, 0.5134, 0.8519], ["Zn", 0.0096, 0.3388, 0.6563], ["O", 0.3884, 0.0095, 0.7014], ["Zn", 0.9908, 0.7393, 0.8808], ["O", 0.4621, 0.0941, 0.7864], ["Ti", 0.8702, 0.207, 0.7112], ["O", 0.5348, 0.2642, 0.7412], ["Zn", 0.1782, 0.17, 0.6619], ["O", 0.1772, 0.3337, 0.6407], ["Zn", 0.339, 0.5083, 0.6586], ["Zn", 0.6773, 0.1768, 0.655], ["O", 0.514, 0.6655, 0.9176], ["O", 0.6524, 0.3256, 0.959], ["O", 0.8383, 0.6775, 0.6396], ["O", 0.4505, 0.0417, 0.8403], ["Ti", 0.6671, 0.6662, 0.9366], ["O", 0.6422, 0.3163, 0.6404], ["Zn", 0.6608, 0.1587, 0.9367], ["Ti", 0.3557, 0.1168, 0.8153], ["O", 0.8249, 0.3105, 0.9177], ["O", 0.4334, 0.7926, 0.8724], ["O", 0.1434, 0.717, 0.8603], ["Zn", 0.1567, 0.2799, 0.7813], ["Zn", 0.8109, 0.8059, 0.8362], ["O", 0.6421, 0.5306, 0.6877], ["Zn", 0.5125, 0.8239, 0.6561], ["O", 0.6732, 0.8321, 0.9622], ["O", 0.6399, 0.8028, 0.8467], ["Zn", 0.7479, 0.0641, 0.7644], ["O", 0.3308, 0.6685, 0.9603], ["Ti", 0.0185, 0.0458, 0.7238], ["O", 0.5596, 0.8057, 0.6948], ["Ti", 0.2475, 0.6816, 0.8843], ["Zn", 0.0166, 0.0403, 0.8814], ["Zn", 0.1669, 0.673, 0.6558], ["O", 0.3593, 0.348, 0.9155], ["O", 0.9935, 0.0011, 0.962], ["O", 0.7053, 0.1289, 0.6927], ["O", 0.7324, 0.698, 0.7451], ["Zn", 0.9807, 0.3261, 0.9414], ["O", 0.9943, 0.4986, 0.9611], ["Zn", 0.5015, 0.8248, 0.94], ["Ti", 0.8283, 0.2242, 0.8244], ["O", 0.8413, 0.1657, 0.6395], ["Ti", 0.5576, 0.1574, 0.8688], ["O", 0.0088, 0.9322, 0.7531], ["O", 0.3391, 0.6733, 0.6396], ["O", 0.6788, 0.8277, 0.639], ["Ti", 0.9579, 0.4213, 0.772], ["O", 0.6676, 0.3521, 0.8647], ["O", 0.9623, 0.3513, 0.8545], ["O", 0.1582, 0.8402, 0.959], ["Ti", 0.6995, 0.6698, 0.6623], ["O", 0.9635, 0.7522, 0.7908], ["O", 0.821, 0.6559, 0.9614], ["Zn", 0.4942, 0.3441, 0.656], ["O", 0.6713, 0.9752, 0.9159], ["O", 0.114, 0.9754, 0.6965], ["O", 0.9551, 0.594, 0.9051], ["Ti", 0.3212, 0.9874, 0.9314], ["Ti", 0.0596, 0.9508, 0.7935], ["O", 0.5065, 0.5142, 0.9624], ["O", 0.2586, 0.9243, 0.7496], ["O", 0.3327, 0.1597, 0.6399], ["Zn", 0.2879, 0.329, 0.8372], ["Zn", 0.8491, 0.0021, 0.6594], ["O", 0.2644, 0.4271, 0.8072], ["O", 0.3905, 0.7658, 0.8145], ["Zn", 0.9821, 0.8297, 0.9453], ["O", 0.1778, 0.5168, 0.9105], ["O", 0.9781, 0.3755, 0.6954], ["O", 0.1033, 0.4967, 0.7508], ["Zn", 0.7025, 0.8087, 0.7186], ["O", 0.9801, 0.1252, 0.9143], ["O", 0.5573, 0.9942, 0.747], ["Zn", 0.4961, 0.3434, 0.9432], ["Zn", 0.1458, 0.5497, 0.7118], ["O", 0.9576, 0.8696, 0.8648], ["O", 0.8222, 0.8261, 0.6835], ["Zn", 0.8663, 0.4144, 0.8823], ["Ti", 0.8274, 0.9949, 0.9358], ["O", 0.4797, 0.1094, 0.9057], ["Zn", 0.5164, 0.9639, 0.8095], ["O", 0.1697, 0.8458, 0.6416]]}, "definitions": "The barrier for holes is the channel's valence edge less the insulator's, and that for electrons is the insulator's conduction edge less the channel's. By our own rule, the glass's valence edge passes over one filled level for every 20 anions, which in oxides usually puts it 0.2 to 0.7 eV under the highest, and with nitrogen can put it further. Its conduction edge passes over up to as many empty levels that are spread over fewer than ten atoms.", "run_times": ["r²SCAN and HSE06 on the channel's crystal (4 atoms): 11 s on 16 vCPUs (Intel Xeon).", "melt, quench and vibrations of the glass with PET-MAD, 6 runs (124 atoms): 2,600 to 3,142 s each on 4 vCPUs (AMD EPYC).", "r²SCAN relaxation of the glass in the DFT code, 6 runs (124 atoms): 195 to 1,601 s each on 16 vCPUs (AMD EPYC, Intel Xeon).", "levels of the glass in the DFT code, once with HSE06 and twice with dielectric-dependent PBE0, 6 runs (124 atoms): 443 to 730 s each on 16 vCPUs (AMD EPYC, Intel Xeon).", "melt and quench of the insulator on the channel with PET-MAD, 10 runs (308 atoms): 1,702 to 4,162 s each on 16 vCPUs (AMD EPYC).", "r²SCAN relaxation of the stack in the DFT code, 10 runs (398 atoms): 483 to 1,217 s each on 16 vCPUs (AMD EPYC, Intel Xeon)."]}